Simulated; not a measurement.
{"formula": "Mn6Ni16Si7", "space_group": "Fm-3m", "property": "magnetic moments under pressure", "method": {"name": "r²SCAN, from cells of slightly less and more volume with the shape and atoms relaxed, at 0 K", "program": "dft", "known_error": "In our tests of r²SCAN on three strongly magnetic metals, the net moment's fall with pressure was within 12% of the measured one in two of them, but three times too small in YFe₂, and in 29 crystals whose d ln m/d ln V was 1 or more, another meta-GGA found no magnetic order in half, and typically differed by a factor of two in the rest."}, "notes": ["The remaining notes are on the crystal's structure and ground state.", "r²SCAN can give a metal moments that are too large, or that the real one lacks, and can choose the wrong order."], "caution": "The crystal's structure or ground state is in some doubt; see the notes after the results.", "values": {"log_moment_slope_with_log_volume": 0.67, "hydrostatic_bulk_modulus_GPa": 180}, "structure": {"cell": {"a": 11.044}, "sites": [["Mn", "24e", 0.3007, 0, 0], ["Ni", "32f", 0.1179, 0.1179, 0.1179], ["Ni", "32f", 0.3337, 0.3337, 0.3337], ["Si", "4a", 0, 0, 0], ["Si", "24d", 0, 0.25, 0.25]], "relaxed_in": "r²SCAN", "starting_structure": "a measured one from the Crystallography Open Database"}, "ground_state": {"method": "r²SCAN", "program": "dft", "energy_above_hull_meV_per_atom": 0, "magnetic_order": "antiferromagnetic"}, "notes_on_the_results": {"notes": ["With 2% less and more volume (steps of 0.02 in ln V), and the shape and atoms relaxed, in the same magnetic order, the pressure changes by +3.76 and −3.42 GPa, which is a bulk modulus of 180 GPa.", "The integral of the spin density's size, which is 1.01 μB per atom, changes by −1.34% when squeezed and by +1.33% when stretched, so d ln m/d ln V is 0.67.", "The remaining notes are on the crystal's structure and ground state.", "In its magnetic order, a distortion shifts atoms by up to 0.05 Å, which is averaged out in the structure that is given."]}, "run_times": {"this_property": ["r²SCAN relaxation in a fixed cell, 5 runs (58 atoms, 150 k-points, spin-polarised): from 2.0 min (2 steps) to 5.7 min (4 steps) on 16 vCPUs (AMD EPYC), summing to 19 min."]}}